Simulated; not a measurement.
{"formula": "HgCl", "space_group": "I4/mmm", "property": "the optical frequencies, with the atoms that move in each", "method": {"name": "lattice dynamics at Γ, starting from the crystal as relaxed in AM05", "program": "VASP 6.6.1", "run_in": "AM05", "as_run": ["VASP calculated the vibrations at Γ from displacements in AM05, for the relaxed crystal."], "in_general": "The harmonic frequencies at the zone centre of the primitive cell are calculated in the ground state's own method and magnetic order, for a metal or an insulator. They leave out the longitudinal shift, anharmonicity and the rest of the zone, so they can't show that a crystal is stable. Against 15 or more crystals' measurements, r²SCAN's and HSE06's highest frequency was typically 2 or 3% off, more if soft. Our DFT code gives the force constants, or VASP the forces on displaced atoms, from which our own scripts take them. The scripts impose the crystal's symmetry and the acoustic sum rule, and find the modes."}, "notes": ["VASP calculated the vibrations at Γ from displacements in AM05, for the relaxed crystal."], "structure": {"cell": {"a": 4.679, "c": 10.908}, "sites": [["Hg", "4e", 0, 0, 0.1172], ["Cl", "4e", 0, 0, 0.3365]], "relaxed_in": "AM05", "starting_structure": "a measured one from the Crystallography Open Database"}, "values": {"lowest_optical_vibration_at_Γ_in_cm⁻¹": 33, "highest_vibration_at_Γ_without_the_longitudinal_shift_in_cm⁻¹": 284}, "notes_on_the_results": {"notes": ["Optical vibrations at Γ in cm⁻¹, each with the element that has the largest share of its kinetic energy: 33 (×2, 90% Hg), 40 (×2, 85% Cl), 115 (×2, 90% Cl), 156 (72% Hg), 252 (85% Cl), 284 (72% Cl). In a polar crystal these are the transverse frequencies.", "Each element's frequency in cm⁻¹, if one of its atoms moved in every primitive cell, all in step, with the other atoms held, as a root mean square over sites and directions: Hg 96 and Cl 156. The root mean square of all the frequencies at Γ, with the three acoustic ones as zero, is 129 cm⁻¹."]}, "run_times": {"this_calculation": ["VASP, AM05 forces in one displaced cell for Γ phonons, 8 runs (4 atoms, 75 k-points): 16 to 58 s each on 16 vCPUs, summing to 4.1 min."]}}